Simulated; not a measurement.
{"material": "amorphous SiO₂/largely crystalline HfO₂ with an oxide layer of 50% Al and 50% Ba", "family": "dipole layers between amorphous silica and largely crystalline hafnia", "design": {"dopant": "Ba", "codopant": "Al", "share": 50}, "added_cations_1e14_per_cm2": {"Al": 3.63, "Ba": 3.63}, "method": "Learned potentials made this structure. NEP89 quenched the two films, and PET-MAD relaxed them, and then, with every mass set to 25 u, melted the middle of the stack at 5000 K, held it at 3200 K for 4.5 ps, cooled it to 1400 K in 9 ps and then to 100 K, and relaxed it. r²SCAN at 500 eV (PAW, Γ point, dipole correction) then relaxed it for up to 12 steps, towards 0.12 eV/Å. Atoms tagged 0 stayed where the potentials put them, and those tagged 2 moved as one body. The undoped stacks' and crystalline oxides' values were calculated beforehand in the DFT code, with the same PAW files. A threshold shift is the vacuum step of a blank, which is the same stack with a layer of HfO₂, less this stack's.", "check_against_measurements": "This method missed its check: for six elements, differences between mean shifts were 0.32 V off, where 0.25 was allowed and predicting no change gives 0.44. That supports a large change's direction, and not its size. The other quantities are unchecked. Measured with Al alone, in other stacks: +40 mV for each 10¹⁴/cm² (Suarez-Segovia et al., IEEE Electron Device Letters), and +0.12 V for 0.56 nm of its oxide (Zheng et al., IEEE Transactions on Electron Devices, 2022). No measured shift was compared for Ba.", "limits": "There is no silicon channel, gate metal or fixed charge, and the layer was put at the interface by hand. The potentials have no explicit long-range electrostatics. PET-MAD's energies favour large dipoles more than r²SCAN's do, so it probably exaggerates differences between layers. The slab's free faces can set its gap. The melt's height is fixed by an assumed volume for each oxide, which the added thickness mostly repeats.", "note": "This is one small glass. Its step scatters from glass to glass by 0.6 to 1.2 V, depending on the layer, so only the mean of many is a prediction. A state's shares are as the DFT code divides it among the atoms, and another division would give other shares.", "zero_of_the_shifts": "The blank only adds HfO₂ to HfO₂, which should shift nothing, yet its vacuum step lies 0.26 ± 0.05 V from that of the stack with no layer, for an unknown cause. So the zero of these shifts is unsure by about that much, and those from the blank were mostly more negative than the measured ones.", "threshold_shift_of_all_cells_V": {"mean": -0.695, "standard_error": 0.081, "cells": 128, "mean_from_the_stack_with_no_layer": -0.43}, "r2SCAN": {"vacuum_step_hafnia_less_silica_eV": -1.49, "slab_gap_eV": 3.886, "highest_filled_state_shares": {"Si": 0.04, "O": 0.93, "Hf": 0.0, "Al": 0.0, "Ba": 0.03}, "lowest_empty_state_shares": {"Si": 0.01, "O": 0.46, "Hf": 0.3, "Al": 0.01, "Ba": 0.22}, "threshold_shift_V": -0.912, "largest_force_left_eV_per_angstrom": 0.098, "dopants": {"Al": {"effective_coordination_number": 4.13, "oxygen_bond_angstrom": 1.785, "share_of_its_oxygens_on_Si": 0.53, "share_of_its_oxygens_on_Hf": 0.53}, "Ba": {"effective_coordination_number": 5.68, "oxygen_bond_angstrom": 2.701, "share_of_its_oxygens_on_Si": 0.62, "share_of_its_oxygens_on_Hf": 0.48}}, "Si_O_Si_bridges": 41, "oxygens_on_one_Si": 14, "O_O_bonds": 0}, "structure_from_the_learned_potentials": {"cell_angstrom": [10.5, 10.5, 29.0], "elements": "Si O O O O O Si Si Si O O Si O O O O Si O Si O O Si Si O O O Si O O Si O O Si Si O Si O Si O O Si Si Si O O O O O Si O O O O O O O O O Si O O O Si O Si O Si O O O Si O Hf Hf Hf O O O O O O O O O O O O Hf Hf Hf O O Hf Hf Hf O Hf Hf O Hf Hf O O O O O Hf O O O Hf Hf O Hf O O O Hf O Hf O O O O O O O O Hf O O O O O O Hf Hf Hf O Hf O O O O Al Ba O Al Ba O Al O O O Al O O Ba Ba O O O", "tags": "111000101110100101011000000101000111100011001001010100101011011010010101222211222112211111121122212121211122111121112212211112222212212122211122111111111111111111", "positions_angstrom": [[10.045, 6.379, 10.863], [9.134, 5.486, 9.841], [4.765, 0.721, 10.36], [1.648, 9.165, 5.596], [3.771, 7.743, 5.218], [7.476, 1.032, 5.859], [2.413, 1.349, 15.396], [8.667, 5.42, 8.272], [4.268, 5.789, 15.258], [5.784, 5.456, 12.466], [5.156, 2.813, 12.237], [5.131, 8.196, 6.005], [0.629, 9.515, 12.399], [7.151, 5.95, 8.152], [3.136, 3.356, 7.162], [6.155, 0.792, 16.344], [9.757, 3.975, 6.25], [9.597, 5.786, 12.353], [4.71, 3.02, 7.134], [3.929, 1.509, 14.808], [2.014, 4.108, 9.469], [0.182, 9.459, 6.212], [2.316, 7.725, 5.914], [6.136, 0.165, 7.881], [9.752, 8.157, 5.875], [8.655, 4.036, 7.438], [6.038, 0.501, 6.322], [3.269, 9.445, 13.24], [9.465, 2.635, 5.445], [1.906, 4.661, 10.986], [4.958, 1.707, 6.196], [1.26, 6.576, 5.495], [10.224, 6.617, 6.06], [5.746, 1.495, 11.485], [1.783, 2.812, 15.638], [4.678, 4.336, 12.651], [0.847, 7.104, 18.119], [5.891, 5.716, 7.164], [1.317, 1.88, 8.463], [0.708, 3.971, 6.967], [5.755, 1.28, 9.122], [0.046, 4.632, 13.148], [0.189, 0.71, 8.622], [9.818, 6.382, 7.631], [9.824, 7.978, 10.699], [0.458, 9.828, 7.788], [9.933, 0.17, 5.496], [6.873, 1.743, 10.275], [9.016, 1.282, 6.213], [9.527, 3.72, 13.998], [6.062, 6.858, 5.989], [10.407, 0.161, 10.13], [9.345, 1.273, 7.833], [4.539, 5.926, 8.055], [3.624, 7.59, 9.866], [2.402, 7.455, 7.525], [1.152, 6.101, 10.814], [9.585, 5.311, 5.322], [10.004, 9.522, 11.236], [3.326, 4.688, 11.79], [4.741, 8.423, 7.576], [7.29, 8.974, 14.041], [1.741, 9.557, 13.593], [5.104, 2.772, 8.678], [7.649, 10.273, 13.162], [5.697, 9.625, 5.499], [1.774, 3.389, 8.032], [0.884, 3.838, 11.986], [5.662, 4.224, 6.564], [0.977, 5.503, 14.116], [3.788, 7.325, 8.332], [6.243, 0.437, 12.604], [4.384, 4.553, 23.342], [7.884, 9.806, 23.36], [6.134, 1.889, 22.245], [7.884, 0.774, 21.968], [2.654, 7.472, 20.072], [6.192, 9.881, 19.879], [6.136, 8.511, 23.729], [4.385, 3.3, 21.757], [7.888, 8.555, 21.775], [2.466, 4.726, 19.59], [4.334, 0.186, 18.512], [6.132, 5.7, 23.775], [6.131, 0.454, 23.781], [7.095, 3.191, 15.084], [6.054, 2.19, 20.112], [2.789, 6.342, 18.357], [4.29, 9.01, 19.688], [6.188, 6.178, 18.359], [6.198, 7.363, 20.029], [4.384, 0.773, 21.96], [9.572, 6.025, 18.482], [0.866, 3.483, 19.664], [4.384, 9.807, 23.357], [0.884, 0.774, 21.961], [0.884, 4.554, 23.347], [7.847, 3.586, 19.684], [4.387, 8.552, 21.774], [6.249, 0.901, 18.433], [7.883, 4.553, 23.346], [9.63, 1.93, 16.279], [2.634, 0.457, 23.778], [7.915, 2.157, 18.327], [9.565, 9.945, 20.093], [6.15, 4.725, 19.885], [2.636, 7.143, 22.254], [9.631, 3.261, 23.72], [9.68, 2.174, 20.152], [0.938, 1.939, 18.256], [4.431, 3.589, 19.565], [0.732, 8.734, 19.553], [9.637, 8.513, 23.731], [7.88, 8.753, 19.628], [9.648, 4.7, 19.978], [4.431, 5.151, 18.192], [7.885, 6.028, 21.962], [9.634, 1.892, 22.249], [2.345, 9.953, 19.646], [9.636, 7.144, 22.255], [2.636, 5.702, 23.775], [7.938, 10.143, 18.058], [0.232, 9.804, 17.902], [4.36, 7.758, 18.09], [2.786, 2.176, 19.92], [2.636, 3.261, 23.713], [0.88, 3.301, 21.763], [9.635, 0.456, 23.782], [2.634, 1.89, 22.244], [7.884, 3.301, 21.76], [7.85, 4.942, 18.052], [9.634, 5.701, 23.775], [0.886, 6.026, 21.961], [9.595, 7.362, 20.079], [0.885, 8.552, 21.773], [9.552, 0.832, 18.585], [0.884, 9.808, 23.356], [6.135, 7.144, 22.254], [6.133, 3.259, 23.714], [5.382, 2.485, 15.797], [0.294, 4.397, 17.72], [7.999, 7.419, 18.018], [4.386, 6.026, 21.956], [2.634, 8.514, 23.727], [2.008, 6.732, 14.69], [9.532, 9.529, 15.705], [3.727, 6.837, 14.118], [0.492, 2.925, 16.764], [7.556, 5.714, 14.187], [5.631, 6.172, 16.025], [2.61, 0.853, 18.544], [1.426, 0.443, 14.428], [2.575, 0.528, 16.774], [1.3, 8.322, 14.639], [8.66, 2.402, 14.86], [4.441, 4.329, 14.409], [4.983, 2.681, 17.764], [4.71, 9.349, 15.548], [4.827, 8.045, 11.784], [2.858, 5.999, 16.178], [8.478, 0.87, 14.022], [8.552, 9.899, 11.85]]}, "structure_after_r2SCAN": {"cell_angstrom": [10.5, 10.5, 29.0], "elements": "Si O O O O O Si Si Si O O Si O O O O Si O Si O O Si Si O O O Si O O Si O O Si Si O Si O Si O O Si Si Si O O O O O Si O O O O O O O O O Si O O O Si O Si O Si O O O Si O Hf Hf Hf O O O O O O O O O O O O Hf Hf Hf O O Hf Hf Hf O Hf Hf O Hf Hf O O O O O Hf O O O Hf Hf O Hf O O O Hf O Hf O O O O O O O O Hf O O O O O O Hf Hf Hf O Hf O O O O Al Ba O Al Ba O Al O O O Al O O Ba Ba O O O", "tags": "111000101110100101011000000101000111100011001001010100101011011010010101222211222112211111121122212121211122111121112212211112222212212122211122111111111111111111", "positions_angstrom": [[10.04, 6.405, 10.776], [9.146, 5.431, 9.82], [4.739, 0.74, 10.312], [1.648, 9.165, 5.596], [3.771, 7.743, 5.218], [7.476, 1.032, 5.859], [2.378, 1.485, 14.993], [8.667, 5.42, 8.272], [4.284, 5.887, 14.998], [5.842, 5.539, 12.262], [5.192, 2.893, 12.099], [5.131, 8.196, 6.005], [0.445, 9.404, 12.332], [7.151, 5.95, 8.152], [3.136, 3.356, 7.162], [6.093, 0.864, 15.964], [9.757, 3.975, 6.25], [9.594, 5.844, 12.267], [4.71, 3.02, 7.134], [3.881, 1.628, 14.384], [2.009, 4.161, 9.419], [0.182, 9.459, 6.212], [2.316, 7.725, 5.914], [6.136, 0.165, 7.881], [9.752, 8.157, 5.875], [8.655, 4.036, 7.438], [6.038, 0.501, 6.322], [3.206, 9.5, 12.883], [9.465, 2.635, 5.445], [1.919, 4.746, 10.911], [4.958, 1.707, 6.196], [1.26, 6.576, 5.495], [10.224, 6.617, 6.06], [5.718, 1.52, 11.424], [1.726, 2.942, 15.204], [4.733, 4.43, 12.456], [0.829, 7.247, 17.71], [5.891, 5.716, 7.164], [1.317, 1.88, 8.463], [0.708, 3.971, 6.967], [5.754, 1.281, 9.097], [0.057, 4.693, 13.049], [0.189, 0.71, 8.622], [9.818, 6.382, 7.631], [9.742, 7.974, 10.514], [0.458, 9.828, 7.788], [9.933, 0.17, 5.496], [6.878, 1.715, 10.241], [9.016, 1.282, 6.213], [9.556, 3.749, 13.873], [6.062, 6.858, 5.989], [10.375, 0.18, 10.115], [9.345, 1.273, 7.833], [4.539, 5.926, 8.055], [3.613, 7.564, 9.864], [2.402, 7.455, 7.525], [1.151, 6.178, 10.739], [9.585, 5.311, 5.322], [9.892, 9.492, 11.116], [3.352, 4.763, 11.661], [4.741, 8.423, 7.576], [7.241, 8.938, 13.859], [1.711, 9.612, 13.343], [5.104, 2.772, 8.678], [7.592, 10.252, 13.005], [5.697, 9.625, 5.499], [1.774, 3.389, 8.032], [0.915, 3.912, 11.907], [5.662, 4.224, 6.564], [0.93, 5.626, 14.01], [3.788, 7.325, 8.332], [6.17, 0.464, 12.559], [4.361, 4.713, 22.921], [7.861, 9.965, 22.939], [6.111, 2.048, 21.824], [7.861, 0.933, 21.547], [2.631, 7.638, 19.685], [6.185, 10.037, 19.471], [6.112, 8.671, 23.309], [4.362, 3.46, 21.336], [7.864, 8.714, 21.354], [2.425, 4.872, 19.213], [4.31, 0.347, 18.128], [6.109, 5.86, 23.354], [6.108, 0.614, 23.36], [7.077, 3.212, 14.72], [6.029, 2.346, 19.697], [2.766, 6.485, 18.012], [4.27, 9.171, 19.283], [6.183, 6.309, 17.968], [6.179, 7.531, 19.604], [4.361, 0.932, 21.539], [9.566, 6.167, 18.084], [0.839, 3.631, 19.254], [4.36, 9.967, 22.936], [0.86, 0.934, 21.54], [0.861, 4.714, 22.927], [7.838, 3.731, 19.266], [4.363, 8.712, 21.353], [6.233, 1.036, 18.036], [7.859, 4.712, 22.925], [9.622, 1.961, 16.007], [2.611, 0.617, 23.357], [7.87, 2.306, 17.91], [9.548, 10.1, 19.668], [6.158, 4.871, 19.482], [2.612, 7.303, 21.834], [9.607, 3.421, 23.3], [9.654, 2.329, 19.717], [0.953, 2.094, 17.857], [4.418, 3.732, 19.17], [0.713, 8.898, 19.145], [9.614, 8.673, 23.31], [7.874, 8.91, 19.21], [9.633, 4.86, 19.581], [4.415, 5.319, 17.862], [7.861, 6.188, 21.541], [9.61, 2.051, 21.828], [2.323, 10.113, 19.25], [9.612, 7.304, 21.835], [2.613, 5.861, 23.354], [7.93, 10.285, 17.639], [0.248, 9.962, 17.502], [4.304, 7.933, 17.681], [2.776, 2.325, 19.518], [2.612, 3.421, 23.292], [0.856, 3.461, 21.343], [9.612, 0.616, 23.361], [2.611, 2.05, 21.823], [7.86, 3.461, 21.339], [7.848, 5.084, 17.628], [9.611, 5.861, 23.355], [0.862, 6.186, 21.54], [9.571, 7.516, 19.663], [0.861, 8.711, 21.353], [9.534, 1.002, 18.135], [0.861, 9.968, 22.935], [6.112, 7.303, 21.833], [6.11, 3.419, 23.294], [5.334, 2.555, 15.406], [0.245, 4.522, 17.305], [8.015, 7.571, 17.576], [4.362, 6.186, 21.536], [2.611, 8.673, 23.307], [2.04, 6.833, 14.453], [9.51, 9.404, 15.437], [3.745, 6.911, 13.841], [0.465, 3.05, 16.359], [7.575, 5.76, 14.043], [5.64, 6.306, 15.749], [2.591, 1.016, 18.152], [1.395, 0.546, 14.068], [2.578, 0.702, 16.388], [1.41, 8.441, 14.5], [8.631, 2.394, 14.6], [4.477, 4.421, 14.192], [4.961, 2.843, 17.348], [4.603, 9.433, 15.278], [4.968, 8.175, 11.629], [2.878, 6.063, 15.892], [8.485, 0.836, 13.802], [8.402, 9.849, 11.643]]}, "run_times": ["melt and quench of 2 cells with the learned potential PET-MAD, 64 runs (162 atoms): 2,515 to 5,271 s each on 4 vCPUs (AMD EPYC, Intel Xeon).", "r²SCAN relaxation, 128 runs (162 atoms): 84 to 915 s each on 16 vCPUs (AMD EPYC, Intel Xeon).", "HSE06 single point, 4 runs (162 atoms): 379 to 1,149 s each on 16 vCPUs (AMD EPYC, Intel Xeon)."]}